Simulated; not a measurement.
{"material": "Zr₂Si on H-terminated diamond(110)", "family": "contacts to diamond", "design": {"semiconductor": "diamond", "face": "(110)", "contact": "Zr2Si", "termination": "H"}, "name": "Zr₂Si on H-terminated diamond(110)", "semiconductor": "diamond", "semiconductor_face": "(110)", "contact": "Zr2Si", "contact_structure": "relaxed from COD 2310931", "contact_space_group": "I4/mcm", "spin": "none, so any magnetic order is left out", "terminating_element": "H", "segregated_element": null, "method": "Periodic cells of alternating semiconductor and contact, each with two interfaces and its own orientation of the contact, which takes the strain. The learned potential PET-MAD chose each cell's endings and arrangement. Our DFT code then relaxed all but the semiconductor's middle in r²SCAN (PAW, 480 eV). A barrier joins r²SCAN's Fermi level to the bulk's HSE06 band edges through the electrostatic potential in that middle, with spin–orbit coupling in the valence edge. It and the interface energy are means of the cell's two interfaces. The interface energy is against the bulk semiconductor and the strained contact, whose strain energy is the learned potential's, at the chemical potentials given, which are in the middle of any range that is left free, and against the pure element for any added atoms. That with no reservoir has each cell at the potentials that favour it least, of those that the two crystals allow. A relaxation has settled once its forces are under 0.12 eV/Å and the next step promises under 0.03 eV, or once they are under 0.35 eV/Å and two steps have gained under 0.03 eV.", "check_against_measurements": {"summary": "This method failed its comparison with measurements on such contacts. Against published hole barriers of 38 contacts on bare or terminated diamond, it was 0.62 eV off (root mean square), and 0.31 eV too high on average. The difference between two contacts or terminations was 0.66 eV off, which ties with the 0.67 eV of predicting none. Compounds and interface energies are unchecked. That comparison came before terminated faces were made to keep their order, and a rerun of most of those cases was no better. The calculated gap is 5.30 eV, against a measured 5.47 (as quoted by Baumann and Nemanich, Journal of Applied Physics 83, 2072, 1998). So these values are this method's, and aren't known to be a real contact's.", "properties": {}}, "notes": ["every interface is clean and at 0 K; the search lets the outer 3 to 4 Å of each crystal mix, which for a reactive metal can take up most or all of the contact, as that may be only 11 Å thick", "the search is short and can miss the lowest arrangement, and the barriers have no image lowering or band bending", "the k-mesh is shifted to leave out the zone's centre, so states at a band's very edge aren't sampled; a negative barrier means that the Fermi level lies in the band, and its size is rough", "VASP supplied the band edges' small steps from the k-mesh to the true extrema, and the spin–orbit shift", "each face has one terminating atom for each of its outer atoms, and the search favoured arrangements that keep that layer on it under the contact"], "electron_barrier_eV": 4.48, "hole_barrier_eV": 0.82, "hse06_band_gap_eV": 5.3, "interface_energy_J_per_m2": 1.24, "interface_energy_with_no_reservoir_J_per_m2": 1.24, "values_are": "means over the cells", "cells_without_a_result": 0, "barrier_standard_error_eV": 0.08, "barrier_standard_error_is": "from the 0.14 eV by which such a contact's cells usually scatter", "chemical_potentials_against_the_elements_eV": {"C": 0.0, "Zr": -0.63, "Si": -1.25}, "cells": [{"contact_face": "(101)", "contact_strains_percent": [2.2, -6.5], "area_angstrom2": 53.8, "formula": "C168H24Si12Zr24", "electron_barrier_eV": 4.47, "hole_barrier_eV": 0.83, "interface_energy_J_per_m2": 1.1, "k_mesh": [6, 4, 1], "largest_force_eV_per_angstrom": 0.231, "relaxation_settled": true, "thickest_mixed_layer_angstrom": 0.0, "contact_atoms": 36, "contact_atoms_over_3.6_angstrom_from_the_semiconductors": 35, "structure_from_the_learned_potential": {"lattice_angstrom": [[-5.035, 0.0, 0.0], [-2.518, -10.682, 0.0], [-1.239, -4.994, 34.565]], "species": ["Zr", "Zr", "Si", "Si", "Zr", "Zr", "Zr", "Zr", "Si", "Si", "Zr", "Zr", "H", "H", "H", "H", "H", "H", "H", "H", "H", "H", "H", "H", "C", "C", "C", "C", "C", "C", "C", "C", "C", "C", "C", "C", "C", "C", "C", "C", "C", "C", "C", "C", "C", "C", "C", "C", "C", "C", "C", "C", "C", "C", "C", "C", "C", "C", "C", "C", "C", "C", "C", "C", "C", "C", "C", "C", "C", "C", "C", "C", "C", "C", "C", "C", "C", "C", "C", "C", "C", "C", "C", "C", "C", "C", "C", "C", "C", "C", "C", "C", "C", "C", "C", "C", "C", "C", "C", "C", "C", "C", "C", "C", "C", "C", "C", "C", "C", "C", "C", "C", "C", "C", "C", "C", "C", "C", "C", "C", "C", "C", "C", "C", "C", "C", "C", "C", "C", "C", "C", "C", "C", "C", "C", "C", "C", "C", "C", "C", "C", "C", "C", "C", "C", "C", "C", "C", "C", "C", "C", "C", "C", "C", "C", "C", "C", "C", "C", "C", "C", "C", "C", "C", "C", "C", "C", "C", "C", "C", "C", "C", "C", "C", "C", "C", "C", "C", "C", "C", "C", "C", "C", "C", "C", "C", "C", "C", "C", "C", "C", "C", "H", "H", "H", "H", "H", "H", "H", "H", "H", "H", "H", "H", "Zr", "Zr", "Si", "Si", "Zr", "Zr", "Zr", "Zr", "Si", "Si", "Zr", "Zr", "Zr", "Zr", "Si", "Si", "Zr", "Zr", "Zr", "Zr", "Si", "Si", "Zr", "Zr"], "cartesian_positions_angstrom": [[-6.358, -7.366, -15.733], [-5.099, -2.026, -15.728], [-5.041, -4.883, -15.396], [-6.299, -10.224, -15.392], [-2.522, -4.028, -14.965], [-3.78, -9.367, -14.963], [-3.737, -6.649, -13.746], [-2.476, -1.31, -13.736], [-6.252, -5.888, -13.251], [-4.992, -0.548, -13.243], [-6.266, -8.727, -13.073], [-5.006, -3.386, -13.066], [-2.51, -3.888, -10.335], [-5.046, -0.32, -10.331], [-3.777, -5.927, -10.325], [-1.265, -2.349, -10.331], [-2.523, -0.318, -10.332], [-6.299, -5.917, -10.33], [-3.775, -2.339, -10.334], [-2.523, -7.415, -10.323], [-3.775, -9.469, -10.337], [-5.027, -7.428, -10.329], [-5.037, -3.868, -10.32], [-6.301, -9.496, -10.322], [-5.039, -0.905, -9.408], [-2.516, -0.906, -9.408], [-1.261, -5.327, -9.409], [-3.775, -8.882, -9.412], [-2.518, -4.474, -9.411], [-3.776, -5.327, -9.409], [-3.778, -1.754, -9.405], [-1.259, -1.761, -9.405], [-5.033, -8.03, -9.41], [-6.295, -8.877, -9.406], [-5.036, -4.478, -9.399], [-2.52, -8.024, -9.408], [-2.519, -3.562, -8.182], [-3.776, -2.677, -8.183], [-2.52, -10.677, -8.177], [-5.034, -10.674, -8.178], [-1.262, -2.678, -8.181], [-5.036, -3.554, -8.181], [-5.039, -7.12, -8.182], [-6.296, -6.236, -8.178], [-6.296, -9.798, -8.182], [-3.779, -6.242, -8.182], [-3.776, -9.793, -8.181], [-2.518, -7.118, -8.178], [-5.034, -4.452, -6.925], [-2.518, -0.892, -6.923], [-3.779, -1.785, -6.924], [-1.259, -1.784, -6.923], [-1.26, -5.341, -6.922], [-5.039, -8.013, -6.924], [-2.517, -8.014, -6.921], [-5.037, -0.891, -6.921], [-3.778, -5.347, -6.923], [-2.521, -4.454, -6.922], [-3.779, -8.904, -6.921], [-6.294, -8.907, -6.923], [-5.034, -3.564, -5.665], [-6.295, -6.232, -5.666], [-5.034, -10.685, -5.664], [-5.037, -7.128, -5.663], [-3.777, -6.235, -5.663], [-3.776, -2.671, -5.664], [-2.519, -3.565, -5.665], [-3.776, -9.792, -5.663], [-1.26, -2.673, -5.665], [-6.294, -9.794, -5.664], [-2.517, -7.124, -5.664], [-2.518, -10.684, -5.665], [-1.259, -5.342, -4.407], [-3.778, -5.343, -4.407], [-5.035, -4.452, -4.405], [-5.037, -8.014, -4.402], [-2.518, -0.892, -4.405], [-3.775, -8.9, -4.406], [-2.518, -8.009, -4.406], [-3.778, -1.78, -4.406], [-5.038, -0.892, -4.408], [-1.261, -1.782, -4.407], [-6.298, -8.902, -4.407], [-2.519, -4.454, -4.406], [0.0, 0.0, -3.147], [-1.259, -2.67, -3.147], [-2.518, -7.121, -3.147], [-3.777, -9.792, -3.147], [-2.518, 0.0, -3.147], [-3.777, -2.67, -3.147], [-5.036, -7.121, -3.147], [-6.294, -9.792, -3.147], [-5.036, -3.561, -3.147], [-6.294, -6.231, -3.147], [-2.518, -3.561, -3.147], [-3.777, -6.231, -3.147], [-6.294, -8.902, -1.888], [-5.036, -0.89, -1.888], [-1.259, -5.341, -1.888], [-2.518, -8.011, -1.888], [-3.777, -8.902, -1.888], [-2.518, -0.89, -1.888], [-3.777, -5.341, -1.888], [-5.036, -8.011, -1.888], [-3.777, -1.78, -1.888], [-5.036, -4.451, -1.888], [-1.259, -1.78, -1.888], [-2.518, -4.451, -1.888], [-5.036, -7.121, -0.629], [-6.294, -9.792, -0.629], [-5.036, -3.561, -0.629], [-6.294, -6.231, -0.629], [-2.518, -7.121, -0.629], [-3.777, -9.792, -0.629], [-2.518, -3.561, -0.629], [-3.777, -6.231, -0.629], [-2.518, 0.0, -0.629], [-3.777, -2.67, -0.629], [0.0, 0.0, -0.629], [-1.259, -2.67, -0.629], [-3.777, -5.341, 0.629], [-5.036, -8.011, 0.629], [-3.777, -1.78, 0.629], [-5.036, -4.451, 0.629], [-6.294, -5.341, 0.629], [-2.518, -8.011, 0.629], [-1.259, -1.78, 0.629], [-2.518, -4.451, 0.629], [-3.777, -8.902, 0.629], [-2.518, -0.89, 0.629], [-6.294, -8.902, 0.629], [-5.036, -0.89, 0.629], [-2.518, -3.561, 1.888], [-3.777, -6.231, 1.888], [-2.518, 0.0, 1.888], [-3.777, -2.67, 1.888], [-5.036, -3.561, 1.888], [-6.294, -6.231, 1.888], [0.0, 0.0, 1.888], [-1.259, -2.67, 1.888], [-2.518, -7.121, 1.888], [-3.777, -9.792, 1.888], [-5.036, -7.121, 1.888], [-6.294, -9.792, 1.888], [-1.259, -1.78, 3.147], [-2.518, -4.451, 3.147], [-3.777, -8.902, 3.147], [-2.518, -0.89, 3.147], [-3.777, -1.78, 3.147], [-5.036, -4.451, 3.147], [-6.294, -8.902, 3.147], [-5.036, -0.89, 3.147], [-1.259, -5.341, 3.147], [-2.518, -8.011, 3.147], [-3.777, -5.341, 3.147], [-5.036, -8.011, 3.147], [-3.779, -9.792, 4.408], [-6.294, -6.235, 4.404], [-5.035, -3.561, 4.406], [-2.517, -3.561, 4.406], [-2.519, -7.121, 4.406], [-3.776, -6.23, 4.407], [-5.037, -10.681, 4.408], [-5.033, -7.12, 4.407], [-2.519, -10.679, 4.404], [-1.258, -2.673, 4.407], [-3.776, -2.672, 4.406], [-6.295, -9.793, 4.405], [-2.517, -8.016, 5.665], [-5.04, -4.457, 5.662], [-1.26, -5.344, 5.663], [-2.518, -4.459, 5.659], [-2.519, -0.893, 5.667], [-3.779, -1.776, 5.664], [-3.775, -8.898, 5.666], [-1.26, -1.772, 5.662], [-3.78, -5.338, 5.666], [-5.034, -8.016, 5.663], [-5.037, -0.89, 5.662], [-6.293, -8.9, 5.665], [-2.521, -7.096, 6.887], [-5.038, -3.541, 6.889], [-1.265, -2.694, 6.882], [-2.526, -3.543, 6.887], [-5.033, -10.665, 6.897], [-3.781, -2.685, 6.896], [-3.774, -9.814, 6.892], [-6.294, -6.249, 6.897], [-2.516, -10.666, 6.896], [-6.292, -9.814, 6.893], [-5.036, -7.104, 6.893], [-3.781, -6.246, 6.899], [-1.263, -2.077, 7.799], [-2.516, -7.706, 7.809], [-2.533, -4.14, 7.809], [-5.035, -4.143, 7.808], [-3.779, -5.662, 7.825], [-3.784, -2.09, 7.815], [-5.04, -7.688, 7.818], [-5.027, -0.569, 7.818], [-6.295, -5.661, 7.819], [-2.519, -0.572, 7.821], [-3.777, -9.228, 7.82], [-6.288, -9.228, 7.82], [-2.562, -8.228, 10.55], [-1.297, -2.889, 10.555], [-5.093, -0.385, 10.729], [-6.347, -5.726, 10.735], [-5.09, -10.31, 11.23], [-3.827, -4.971, 11.238], [-3.785, -2.254, 12.452], [-5.044, -7.594, 12.455], [-1.265, -1.398, 12.88], [-2.524, -6.738, 12.885], [-2.47, -9.595, 13.216], [-1.21, -4.255, 13.22], [-5.093, -10.295, 14.617], [-3.834, -4.955, 14.62], [-2.52, -2.472, 14.961], [-3.779, -7.812, 14.962], [-5.04, -1.634, 15.381], [-6.298, -6.975, 15.384], [-2.508, -9.644, 16.672], [-1.249, -4.303, 16.674], [-3.767, -3.463, 17.089], [-5.027, -8.804, 17.089], [-2.456, -0.98, 17.432], [-3.715, -6.322, 17.435]]}, "structure_relaxed_in_r2scan": {"lattice_angstrom": [[-5.035, 0.0, 0.0], [-2.518, -10.682, 0.0], [-1.272, -5.054, 34.463]], "species": ["Zr", "Zr", "Si", "Si", "Zr", "Zr", "Zr", "Zr", "Si", "Si", "Zr", "Zr", "H", "H", "H", "H", "H", "H", "H", "H", "H", "H", "H", "H", "C", "C", "C", "C", "C", "C", "C", "C", "C", "C", "C", "C", "C", "C", "C", "C", "C", "C", "C", "C", "C", "C", "C", "C", "C", "C", "C", "C", "C", "C", "C", "C", "C", "C", "C", "C", "C", "C", "C", "C", "C", "C", "C", "C", "C", "C", "C", "C", "C", "C", "C", "C", "C", "C", "C", "C", "C", "C", "C", "C", "C", "C", "C", "C", "C", "C", "C", "C", "C", "C", "C", "C", "C", "C", "C", "C", "C", "C", "C", "C", "C", "C", "C", "C", "C", "C", "C", "C", "C", "C", "C", "C", "C", "C", "C", "C", "C", "C", "C", "C", "C", "C", "C", "C", "C", "C", "C", "C", "C", "C", "C", "C", "C", "C", "C", "C", "C", "C", "C", "C", "C", "C", "C", "C", "C", "C", "C", "C", "C", "C", "C", "C", "C", "C", "C", "C", "C", "C", "C", "C", "C", "C", "C", "C", "C", "C", "C", "C", "C", "C", "C", "C", "C", "C", "C", "C", "C", "C", "C", "C", "C", "C", "C", "C", "C", "C", "C", "C", "H", "H", "H", "H", "H", "H", "H", "H", "H", "H", "H", "H", "Zr", "Zr", "Si", "Si", "Zr", "Zr", "Zr", "Zr", "Si", "Si", "Zr", "Zr", "Zr", "Zr", "Si", "Si", "Zr", "Zr", "Zr", "Zr", "Si", "Si", "Zr", "Zr"], "cartesian_positions_angstrom": [[-6.346, -7.353, -15.694], [-5.087, -2.011, -15.694], [-5.044, -4.859, -15.362], [-6.305, -10.2, -15.359], [-2.521, -3.993, -14.891], [-3.782, -9.334, -14.892], [-3.738, -6.61, -13.716], [-2.478, -1.27, -13.713], [-6.267, -5.847, -13.227], [-5.005, -0.502, -13.231], [-6.236, -8.726, -13.004], [-4.974, -3.389, -13.007], [-2.518, -3.887, -10.338], [-5.035, -0.321, -10.329], [-3.777, -5.918, -10.341], [-1.264, -2.349, -10.335], [-2.509, -0.321, -10.331], [-6.293, -5.914, -10.333], [-3.77, -2.346, -10.334], [-2.523, -7.432, -10.343], [-3.769, -9.473, -10.332], [-5.033, -7.426, -10.335], [-5.041, -3.883, -10.332], [-6.3, -9.492, -10.328], [-5.039, -0.907, -9.409], [-2.518, -0.91, -9.409], [-1.26, -5.328, -9.413], [-3.776, -8.879, -9.414], [-2.52, -4.475, -9.416], [-3.778, -5.33, -9.419], [-3.78, -1.757, -9.408], [-1.26, -1.762, -9.409], [-5.036, -8.026, -9.418], [-6.297, -8.875, -9.413], [-5.036, -4.481, -9.405], [-2.52, -8.023, -9.421], [-2.519, -3.564, -8.185], [-3.774, -2.674, -8.184], [-2.52, -10.679, -8.18], [-5.036, -10.679, -8.18], [-1.263, -2.675, -8.182], [-5.036, -3.555, -8.186], [-5.039, -7.122, -8.181], [-6.296, -6.234, -8.181], [-6.295, -9.795, -8.185], [-3.778, -6.24, -8.185], [-3.778, -9.792, -8.182], [-2.517, -7.121, -8.182], [-5.035, -4.451, -6.923], [-2.518, -0.892, -6.92], [-3.778, -1.781, -6.919], [-1.259, -1.781, -6.92], [-1.258, -5.343, -6.919], [-5.037, -8.013, -6.919], [-2.518, -8.013, -6.922], [-5.036, -0.89, -6.917], [-3.779, -5.346, -6.924], [-2.52, -4.454, -6.92], [-3.778, -8.902, -6.918], [-6.295, -8.904, -6.921], [-5.036, -3.561, -5.666], [-6.294, -6.234, -5.662], [-5.035, -10.682, -5.664], [-5.036, -7.124, -5.66], [-3.778, -6.234, -5.664], [-3.777, -2.672, -5.661], [-2.518, -3.562, -5.663], [-3.777, -9.793, -5.661], [-1.259, -2.672, -5.662], [-6.294, -9.794, -5.663], [-2.518, -7.123, -5.663], [-2.519, -10.682, -5.659], [-1.259, -5.341, -4.406], [-3.777, -5.34, -4.407], [-5.036, -4.451, -4.407], [-5.036, -8.016, -4.403], [-2.518, -0.892, -4.406], [-3.777, -8.902, -4.404], [-2.518, -8.015, -4.405], [-3.778, -1.778, -4.404], [-5.036, -0.891, -4.403], [-1.259, -1.779, -4.406], [-6.295, -8.903, -4.406], [-2.518, -4.452, -4.403], [0.0, 0.0, -3.147], [-1.259, -2.67, -3.147], [-2.518, -7.121, -3.147], [-3.777, -9.792, -3.147], [-2.518, 0.0, -3.147], [-3.777, -2.67, -3.147], [-5.036, -7.121, -3.147], [-6.294, -9.792, -3.147], [-5.036, -3.561, -3.147], [-6.294, -6.231, -3.147], [-2.518, -3.561, -3.147], [-3.777, -6.231, -3.147], [-6.294, -8.902, -1.888], [-5.036, -0.89, -1.888], [-1.259, -5.341, -1.888], [-2.518, -8.011, -1.888], [-3.777, -8.902, -1.888], [-2.518, -0.89, -1.888], [-3.777, -5.341, -1.888], [-5.036, -8.011, -1.888], [-3.777, -1.78, -1.888], [-5.036, -4.451, -1.888], [-1.259, -1.78, -1.888], [-2.518, -4.451, -1.888], [-5.036, -7.121, -0.629], [-6.294, -9.792, -0.629], [-5.036, -3.561, -0.629], [-6.294, -6.231, -0.629], [-2.518, -7.121, -0.629], [-3.777, -9.792, -0.629], [-2.518, -3.561, -0.629], [-3.777, -6.231, -0.629], [-2.518, 0.0, -0.629], [-3.777, -2.67, -0.629], [0.0, 0.0, -0.629], [-1.259, -2.67, -0.629], [-3.777, -5.341, 0.629], [-5.036, -8.011, 0.629], [-3.777, -1.78, 0.629], [-5.036, -4.451, 0.629], [-6.294, -5.341, 0.629], [-2.518, -8.011, 0.629], [-1.259, -1.78, 0.629], [-2.518, -4.451, 0.629], [-3.777, -8.902, 0.629], [-2.518, -0.89, 0.629], [-6.294, -8.902, 0.629], [-5.036, -0.89, 0.629], [-2.518, -3.561, 1.888], [-3.777, -6.231, 1.888], [-2.518, 0.0, 1.888], [-3.777, -2.67, 1.888], [-5.036, -3.561, 1.888], [-6.294, -6.231, 1.888], [0.0, 0.0, 1.888], [-1.259, -2.67, 1.888], [-2.518, -7.121, 1.888], [-3.777, -9.792, 1.888], [-5.036, -7.121, 1.888], [-6.294, -9.792, 1.888], [-1.259, -1.78, 3.147], [-2.518, -4.451, 3.147], [-3.777, -8.902, 3.147], [-2.518, -0.89, 3.147], [-3.777, -1.78, 3.147], [-5.036, -4.451, 3.147], [-6.294, -8.902, 3.147], [-5.036, -0.89, 3.147], [-1.259, -5.341, 3.147], [-2.518, -8.011, 3.147], [-3.777, -5.341, 3.147], [-5.036, -8.011, 3.147], [-3.778, -9.791, 4.407], [-6.294, -6.232, 4.404], [-5.034, -3.562, 4.407], [-2.517, -3.561, 4.407], [-2.518, -7.124, 4.409], [-3.775, -6.23, 4.406], [-5.036, -10.684, 4.407], [-5.034, -7.123, 4.408], [-2.518, -10.683, 4.406], [-1.258, -2.672, 4.406], [-3.776, -2.67, 4.406], [-6.294, -9.792, 4.408], [-2.517, -8.015, 5.675], [-5.036, -4.457, 5.667], [-1.258, -5.344, 5.668], [-2.515, -4.456, 5.668], [-2.518, -0.893, 5.671], [-3.776, -1.779, 5.668], [-3.777, -8.9, 5.673], [-1.258, -1.778, 5.668], [-3.775, -5.34, 5.672], [-5.036, -8.013, 5.673], [-5.035, -0.893, 5.669], [-6.293, -8.899, 5.672], [-2.516, -7.094, 6.898], [-5.029, -3.545, 6.9], [-1.256, -2.697, 6.896], [-2.519, -3.546, 6.901], [-5.038, -10.664, 6.904], [-3.774, -2.686, 6.902], [-3.777, -9.814, 6.902], [-6.293, -6.245, 6.904], [-2.518, -10.667, 6.9], [-6.297, -9.812, 6.899], [-5.034, -7.1, 6.902], [-3.776, -6.245, 6.908], [-1.252, -2.086, 7.814], [-2.514, -7.687, 7.827], [-2.52, -4.148, 7.818], [-5.026, -4.14, 7.82], [-3.774, -5.652, 7.827], [-3.778, -2.096, 7.822], [-5.039, -7.686, 7.826], [-5.035, -0.566, 7.823], [-6.295, -5.663, 7.826], [-2.522, -0.568, 7.828], [-3.787, -9.228, 7.829], [-6.289, -9.23, 7.828], [-2.578, -8.209, 10.516], [-1.317, -2.871, 10.513], [-5.063, -0.413, 10.737], [-6.32, -5.75, 10.734], [-5.073, -10.328, 11.221], [-3.813, -4.988, 11.224], [-3.77, -2.264, 12.4], [-5.03, -7.605, 12.399], [-1.247, -1.398, 12.869], [-2.506, -6.739, 12.872], [-2.463, -9.586, 13.202], [-1.204, -4.245, 13.202], [-5.096, -10.31, 14.59], [-3.837, -4.969, 14.59], [-2.524, -2.464, 14.924], [-3.783, -7.805, 14.923], [-5.041, -1.651, 15.355], [-6.3, -6.992, 15.355], [-2.52, -9.656, 16.616], [-1.261, -4.316, 16.617], [-3.778, -3.503, 17.049], [-5.037, -8.844, 17.049], [-2.464, -0.999, 17.383], [-3.723, -6.339, 17.384]]}}, {"contact_face": "(101)", "contact_strains_percent": [2.8, -7.0], "area_angstrom2": 53.8, "formula": "C168H24Si12Zr24", "electron_barrier_eV": 4.49, "hole_barrier_eV": 0.81, "interface_energy_J_per_m2": 1.19, "k_mesh": [4, 4, 1], "largest_force_eV_per_angstrom": 0.168, "relaxation_settled": true, "thickest_mixed_layer_angstrom": 0.0, "contact_atoms": 36, "contact_atoms_over_3.6_angstrom_from_the_semiconductors": 36, "structure_from_the_learned_potential": {"lattice_angstrom": [[5.035, 3.561, 0.0], [-5.035, 7.121, 0.0], [0.938, 0.043, 34.844]], "species": ["Zr", "Zr", "Si", "Si", "Zr", "Zr", "Zr", "Zr", "Si", "Si", "Zr", "Zr", "H", "H", "H", "H", "H", "H", "H", "H", "H", "H", "H", "H", "C", "C", "C", "C", "C", "C", "C", "C", "C", "C", "C", "C", "C", "C", "C", "C", "C", "C", "C", "C", "C", "C", "C", "C", "C", "C", "C", "C", "C", "C", "C", "C", "C", "C", "C", "C", "C", "C", "C", "C", "C", "C", "C", "C", "C", "C", "C", "C", "C", "C", "C", "C", "C", "C", "C", "C", "C", "C", "C", "C", "C", "C", "C", "C", "C", "C", "C", "C", "C", "C", "C", "C", "C", "C", "C", "C", "C", "C", "C", "C", "C", "C", "C", "C", "C", "C", "C", "C", "C", "C", "C", "C", "C", "C", "C", "C", "C", "C", "C", "C", "C", "C", "C", "C", "C", "C", "C", "C", "C", "C", "C", "C", "C", "C", "C", "C", "C", "C", "C", "C", "C", "C", "C", "C", "C", "C", "C", "C", "C", "C", "C", "C", "C", "C", "C", "C", "C", "C", "C", "C", "C", "C", "C", "C", "C", "C", "C", "C", "C", "C", "C", "C", "C", "C", "C", "C", "C", "C", "C", "C", "C", "C", "C", "C", "C", "C", "C", "C", "H", "H", "H", "H", "H", "H", "H", "H", "H", "H", "H", "H", "Zr", "Zr", "Si", "Si", "Zr", "Zr", "Zr", "Zr", "Si", "Si", "Zr", "Zr", "Zr", "Zr", "Si", "Si", "Zr", "Zr", "Zr", "Zr", "Si", "Si", "Zr", "Zr"], "cartesian_positions_angstrom": [[4.301, 3.646, -14.602], [-0.737, 5.428, -14.598], [-1.504, 8.132, -14.281], [-1.503, 2.791, -14.274], [1.242, 2.626, -13.855], [1.24, 7.964, -13.846], [-3.265, 6.983, -12.547], [1.766, 5.2, -12.544], [-0.538, 1.399, -12.103], [-0.536, 6.731, -12.08], [-1.234, 9.434, -11.914], [-1.237, 4.093, -11.909], [1.263, 1.461, -9.07], [0.006, 6.557, -9.077], [-2.509, 6.549, -9.067], [1.263, 8.585, -9.077], [1.257, 5.02, -9.071], [0.011, 10.116, -9.07], [2.521, 2.998, -9.076], [3.785, 5.012, -9.074], [2.52, 6.542, -9.067], [0.01, 2.978, -9.068], [-1.253, 5.039, -9.062], [-1.247, 8.584, -9.072], [-3.774, 7.991, -8.149], [0.004, 7.142, -8.153], [-2.514, 7.143, -8.149], [1.26, 4.432, -8.147], [-2.521, 3.586, -8.151], [1.258, 8.0, -8.152], [0.001, 0.023, -8.145], [0.004, 3.578, -8.151], [3.778, 4.431, -8.149], [2.52, 3.584, -8.148], [-1.256, 4.426, -8.147], [-1.254, 7.989, -8.148], [1.263, 5.344, -6.917], [1.26, 1.781, -6.92], [0.006, 6.23, -6.922], [0.003, 9.79, -6.918], [2.518, 2.665, -6.923], [2.521, 6.229, -6.926], [-1.253, 5.344, -6.923], [-2.512, 6.227, -6.922], [0.002, 2.664, -6.92], [1.263, 8.908, -6.92], [-1.256, 8.905, -6.924], [3.777, 5.342, -6.921], [0.003, 7.122, -5.662], [-3.776, 8.009, -5.661], [5.034, 3.561, -5.659], [1.259, 4.45, -5.661], [3.775, 4.451, -5.663], [0.002, 3.559, -5.664], [-2.516, 7.118, -5.66], [-1.254, 4.452, -5.664], [2.517, 3.559, -5.664], [-1.258, 8.012, -5.664], [2.52, 7.123, -5.666], [1.261, 8.014, -5.663], [0.003, 6.232, -4.405], [1.257, 1.78, -4.405], [0.001, 9.79, -4.404], [1.259, 5.34, -4.406], [-1.252, 5.34, -4.406], [-3.776, 5.342, -4.404], [-0.0, 2.67, -4.407], [2.517, 2.669, -4.406], [-1.258, 1.781, -4.406], [2.517, 6.23, -4.408], [-1.258, 8.902, -4.406], [-2.513, 6.225, -4.402], [-2.518, 7.121, -3.147], [1.259, 8.011, -3.147], [2.518, 3.561, -3.147], [-3.777, 8.011, -3.147], [0.0, 3.561, -3.147], [3.777, 4.451, -3.147], [0.0, 7.121, -3.147], [-1.259, 4.451, -3.147], [0.0, 0.0, -3.147], [-1.259, 8.011, -3.147], [-2.518, 3.561, -3.147], [1.259, 4.451, -3.147], [-1.259, 8.902, -1.888], [-2.518, 6.231, -1.888], [3.777, 5.341, -1.888], [2.518, 2.67, -1.888], [1.259, 5.341, -1.888], [0.0, 2.67, -1.888], [-3.777, 5.341, -1.888], [0.0, 6.231, -1.888], [1.259, 1.78, -1.888], [0.0, 9.792, -1.888], [-1.259, 5.341, -1.888], [2.518, 6.231, -1.888], [0.0, 0.0, -0.629], [-1.259, 8.011, -0.629], [0.0, 3.561, -0.629], [3.777, 4.451, -0.629], [-2.518, 3.561, -0.629], [1.259, 4.451, -0.629], [-2.518, 7.121, -0.629], [1.259, 8.011, -0.629], [2.518, 3.561, -0.629], [1.259, 0.89, -0.629], [0.0, 7.121, -0.629], [-1.259, 4.451, -0.629], [1.259, 1.78, 0.629], [0.0, 9.792, 0.629], [1.259, 5.341, 0.629], [0.0, 2.67, 0.629], [-1.259, 5.341, 0.629], [2.518, 6.231, 0.629], [-1.259, 8.902, 0.629], [-2.518, 6.231, 0.629], [-1.259, 1.78, 0.629], [2.518, 2.67, 0.629], [-3.777, 5.341, 0.629], [0.0, 6.231, 0.629], [2.518, 3.561, 1.888], [1.259, 0.89, 1.888], [-2.518, 3.561, 1.888], [1.259, 4.451, 1.888], [0.0, 7.121, 1.888], [-1.259, 4.451, 1.888], [0.0, 0.0, 1.888], [-1.259, 8.011, 1.888], [0.0, 3.561, 1.888], [3.777, 4.451, 1.888], [-2.518, 7.121, 1.888], [1.259, 8.011, 1.888], [-1.259, 1.78, 3.147], [2.518, 2.67, 3.147], [-1.259, 5.341, 3.147], [2.518, 6.231, 3.147], [-3.777, 5.341, 3.147], [0.0, 6.231, 3.147], [1.259, 1.78, 3.147], [0.0, 9.792, 3.147], [1.259, 5.341, 3.147], [0.0, 2.67, 3.147], [-1.259, 8.902, 3.147], [-2.518, 6.231, 3.147], [-0.002, 0.002, 4.403], [3.771, 4.45, 4.41], [-0.002, 3.56, 4.405], [-0.004, 7.124, 4.403], [1.257, 8.011, 4.406], [-3.779, 8.014, 4.408], [-2.519, 3.562, 4.406], [2.513, 3.559, 4.408], [-1.26, 4.452, 4.408], [-2.522, 7.122, 4.407], [-1.263, 8.012, 4.408], [1.257, 4.451, 4.406], [-3.775, 5.343, 5.661], [1.262, 1.781, 5.666], [-1.258, 1.783, 5.666], [2.519, 6.234, 5.663], [0.002, 2.674, 5.667], [0.0, 9.794, 5.663], [-1.259, 8.903, 5.666], [1.261, 5.342, 5.664], [2.519, 2.672, 5.665], [-2.515, 6.23, 5.662], [0.003, 6.235, 5.662], [-1.255, 5.344, 5.663], [-2.516, 3.569, 6.919], [3.779, 4.45, 6.924], [0.003, 3.57, 6.926], [1.26, 8.012, 6.92], [-1.258, 8.01, 6.922], [-2.517, 7.127, 6.918], [1.263, 4.452, 6.925], [-3.777, 8.009, 6.921], [2.52, 3.569, 6.92], [0.002, 7.129, 6.921], [0.0, 0.006, 6.921], [-1.257, 4.454, 6.923], [0.003, 2.649, 8.149], [-3.782, 5.368, 8.147], [1.261, 5.372, 8.146], [1.261, 1.799, 8.148], [-2.52, 6.217, 8.152], [0.001, 6.218, 8.149], [-1.257, 1.802, 8.151], [-1.258, 5.365, 8.155], [2.519, 2.648, 8.144], [2.522, 6.217, 8.151], [-1.259, 8.926, 8.147], [-0.006, 9.775, 8.146], [1.254, 8.313, 9.06], [-0.004, 3.239, 9.073], [1.259, 1.216, 9.071], [1.268, 4.772, 9.069], [0.004, 6.807, 9.071], [-1.26, 8.339, 9.071], [-0.006, 10.378, 9.061], [-2.518, 6.825, 9.067], [2.52, 6.81, 9.071], [2.531, 3.241, 9.068], [3.778, 4.775, 9.073], [-1.258, 4.774, 9.076], [-3.78, 5.714, 11.893], [1.248, 3.936, 11.899], [0.557, 6.637, 12.071], [0.56, 1.287, 12.089], [-1.746, 8.171, 12.536], [-1.751, 2.826, 12.539], [-1.223, 5.403, 13.837], [3.81, 3.62, 13.843], [-3.514, 7.015, 14.26], [1.522, 5.235, 14.268], [0.754, 7.941, 14.588], [0.752, 2.601, 14.592], [-1.785, 8.274, 15.982], [-1.784, 2.933, 15.986], [-2.531, 5.63, 16.341], [2.504, 3.851, 16.345], [0.212, 0.103, 16.732], [0.211, 5.445, 16.735], [0.745, 7.962, 18.098], [0.744, 2.622, 18.1], [-1.548, 4.218, 18.491], [3.488, 2.437, 18.487], [-2.296, 6.914, 18.848], [2.74, 5.134, 18.852]]}, "structure_relaxed_in_r2scan": {"lattice_angstrom": [[5.035, 3.561, 0.0], [-5.035, 7.121, 0.0], [0.945, -0.009, 34.71]], "species": ["Zr", "Zr", "Si", "Si", "Zr", "Zr", "Zr", "Zr", "Si", "Si", "Zr", "Zr", "H", "H", "H", "H", "H", "H", "H", "H", "H", "H", "H", "H", "C", "C", "C", "C", "C", "C", "C", "C", "C", "C", "C", "C", "C", "C", "C", "C", "C", "C", "C", "C", "C", "C", "C", "C", "C", "C", "C", "C", "C", "C", "C", "C", "C", "C", "C", "C", "C", "C", "C", "C", "C", "C", "C", "C", "C", "C", "C", "C", "C", "C", "C", "C", "C", "C", "C", "C", "C", "C", "C", "C", "C", "C", "C", "C", "C", "C", "C", "C", "C", "C", "C", "C", "C", "C", "C", "C", "C", "C", "C", "C", "C", "C", "C", "C", "C", "C", "C", "C", "C", "C", "C", "C", "C", "C", "C", "C", "C", "C", "C", "C", "C", "C", "C", "C", "C", "C", "C", "C", "C", "C", "C", "C", "C", "C", "C", "C", "C", "C", "C", "C", "C", "C", "C", "C", "C", "C", "C", "C", "C", "C", "C", "C", "C", "C", "C", "C", "C", "C", "C", "C", "C", "C", "C", "C", "C", "C", "C", "C", "C", "C", "C", "C", "C", "C", "C", "C", "C", "C", "C", "C", "C", "C", "C", "C", "C", "C", "C", "C", "H", "H", "H", "H", "H", "H", "H", "H", "H", "H", "H", "H", "Zr", "Zr", "Si", "Si", "Zr", "Zr", "Zr", "Zr", "Si", "Si", "Zr", "Zr", "Zr", "Zr", "Si", "Si", "Zr", "Zr", "Zr", "Zr", "Si", "Si", "Zr", "Zr"], "cartesian_positions_angstrom": [[4.312, 3.659, -14.552], [-0.724, 5.439, -14.551], [-1.497, 8.148, -14.209], [-1.498, 2.807, -14.206], [1.248, 2.672, -13.767], [1.246, 8.012, -13.765], [-3.266, 7.004, -12.491], [1.767, 5.219, -12.492], [-0.528, 1.427, -12.052], [-0.524, 6.759, -12.047], [-1.272, 9.451, -11.832], [-1.281, 4.114, -11.828], [1.253, 1.457, -9.075], [-0.001, 6.552, -9.072], [-2.52, 6.547, -9.073], [1.251, 8.574, -9.076], [1.256, 5.023, -9.074], [0.005, 10.111, -9.078], [2.509, 2.992, -9.073], [3.785, 5.027, -9.07], [2.511, 6.536, -9.07], [0.012, 2.976, -9.068], [-1.251, 5.043, -9.067], [-1.263, 8.575, -9.073], [-3.775, 7.994, -8.151], [0.004, 7.136, -8.15], [-2.52, 7.138, -8.153], [1.262, 4.431, -8.154], [-2.518, 3.578, -8.153], [1.259, 7.99, -8.152], [0.002, 0.019, -8.153], [0.005, 3.578, -8.153], [3.78, 4.436, -8.152], [2.522, 3.584, -8.149], [-1.255, 4.429, -8.152], [-1.257, 7.984, -8.145], [1.261, 5.343, -6.924], [1.259, 1.786, -6.923], [0.001, 6.225, -6.921], [0.001, 9.787, -6.925], [2.519, 2.668, -6.924], [2.521, 6.227, -6.922], [-1.259, 5.344, -6.922], [-2.518, 6.227, -6.923], [-0.0, 2.67, -6.921], [1.26, 8.902, -6.924], [-1.258, 8.904, -6.924], [3.78, 5.343, -6.92], [-0.001, 7.119, -5.661], [-3.777, 8.013, -5.663], [5.036, 3.56, -5.664], [1.261, 4.451, -5.662], [3.778, 4.451, -5.662], [0.002, 3.562, -5.66], [-2.519, 7.122, -5.663], [-1.258, 4.45, -5.662], [2.52, 3.562, -5.662], [-1.258, 8.01, -5.662], [2.52, 7.12, -5.66], [1.259, 8.008, -5.662], [-0.0, 6.229, -4.404], [1.261, 1.78, -4.405], [0.0, 9.791, -4.406], [1.259, 5.341, -4.404], [-1.26, 5.341, -4.404], [-3.777, 5.341, -4.406], [0.002, 2.669, -4.404], [2.519, 2.67, -4.405], [-1.256, 1.779, -4.405], [2.52, 6.228, -4.403], [-1.259, 8.901, -4.406], [-2.518, 6.231, -4.406], [-2.518, 7.121, -3.147], [1.259, 8.011, -3.147], [2.518, 3.561, -3.147], [-3.777, 8.011, -3.147], [0.0, 3.561, -3.147], [3.777, 4.451, -3.147], [0.0, 7.121, -3.147], [-1.259, 4.451, -3.147], [0.0, 0.0, -3.147], [-1.259, 8.011, -3.147], [-2.518, 3.561, -3.147], [1.259, 4.451, -3.147], [-1.259, 8.902, -1.888], [-2.518, 6.231, -1.888], [3.777, 5.341, -1.888], [2.518, 2.67, -1.888], [1.259, 5.341, -1.888], [0.0, 2.67, -1.888], [-3.777, 5.341, -1.888], [0.0, 6.231, -1.888], [1.259, 1.78, -1.888], [0.0, 9.792, -1.888], [-1.259, 5.341, -1.888], [2.518, 6.231, -1.888], [0.0, 0.0, -0.629], [-1.259, 8.011, -0.629], [0.0, 3.561, -0.629], [3.777, 4.451, -0.629], [-2.518, 3.561, -0.629], [1.259, 4.451, -0.629], [-2.518, 7.121, -0.629], [1.259, 8.011, -0.629], [2.518, 3.561, -0.629], [1.259, 0.89, -0.629], [0.0, 7.121, -0.629], [-1.259, 4.451, -0.629], [1.259, 1.78, 0.629], [0.0, 9.792, 0.629], [1.259, 5.341, 0.629], [0.0, 2.67, 0.629], [-1.259, 5.341, 0.629], [2.518, 6.231, 0.629], [-1.259, 8.902, 0.629], [-2.518, 6.231, 0.629], [-1.259, 1.78, 0.629], [2.518, 2.67, 0.629], [-3.777, 5.341, 0.629], [0.0, 6.231, 0.629], [2.518, 3.561, 1.888], [1.259, 0.89, 1.888], [-2.518, 3.561, 1.888], [1.259, 4.451, 1.888], [0.0, 7.121, 1.888], [-1.259, 4.451, 1.888], [0.0, 0.0, 1.888], [-1.259, 8.011, 1.888], [0.0, 3.561, 1.888], [3.777, 4.451, 1.888], [-2.518, 7.121, 1.888], [1.259, 8.011, 1.888], [-1.259, 1.78, 3.147], [2.518, 2.67, 3.147], [-1.259, 5.341, 3.147], [2.518, 6.231, 3.147], [-3.777, 5.341, 3.147], [0.0, 6.231, 3.147], [1.259, 1.78, 3.147], [0.0, 9.792, 3.147], [1.259, 5.341, 3.147], [0.0, 2.67, 3.147], [-1.259, 8.902, 3.147], [-2.518, 6.231, 3.147], [-0.001, 0.001, 4.405], [3.775, 4.452, 4.404], [-0.001, 3.562, 4.405], [-0.002, 7.122, 4.405], [1.258, 8.011, 4.406], [-3.777, 8.011, 4.405], [-2.519, 3.561, 4.406], [2.516, 3.562, 4.407], [-1.26, 4.452, 4.405], [-2.518, 7.12, 4.407], [-1.26, 8.012, 4.405], [1.258, 4.452, 4.406], [-3.78, 5.344, 5.662], [1.258, 1.781, 5.661], [-1.26, 1.78, 5.663], [2.516, 6.23, 5.663], [-0.001, 2.671, 5.663], [-0.003, 9.795, 5.665], [-1.262, 8.903, 5.662], [1.257, 5.342, 5.663], [2.516, 2.67, 5.663], [-2.52, 6.231, 5.664], [-0.001, 6.233, 5.664], [-1.261, 5.342, 5.664], [-2.52, 3.566, 6.923], [3.773, 4.447, 6.923], [-0.003, 3.565, 6.927], [1.256, 8.007, 6.922], [-1.264, 8.008, 6.922], [-2.523, 7.127, 6.921], [1.257, 4.447, 6.925], [-3.78, 8.01, 6.922], [2.516, 3.564, 6.923], [-0.005, 7.129, 6.922], [-0.003, 0.006, 6.924], [-1.262, 4.448, 6.924], [-0.003, 2.649, 8.151], [-3.78, 5.364, 8.152], [1.255, 5.368, 8.147], [1.253, 1.797, 8.152], [-2.52, 6.214, 8.152], [-0.004, 6.218, 8.151], [-1.262, 1.797, 8.154], [-1.26, 5.362, 8.153], [2.511, 2.648, 8.151], [2.518, 6.214, 8.152], [-1.262, 8.921, 8.152], [-0.004, 9.778, 8.155], [1.251, 8.315, 9.069], [-0.008, 3.238, 9.077], [1.249, 1.206, 9.069], [1.256, 4.783, 9.079], [-0.007, 6.806, 9.071], [-1.263, 8.328, 9.074], [-0.01, 10.379, 9.071], [-2.516, 6.815, 9.071], [2.517, 6.804, 9.074], [2.52, 3.238, 9.077], [3.777, 4.768, 9.076], [-1.258, 4.776, 9.076], [-3.737, 5.719, 11.869], [1.285, 3.944, 11.87], [0.539, 6.636, 12.086], [0.542, 1.286, 12.091], [-1.752, 8.176, 12.531], [-1.755, 2.83, 12.53], [-1.233, 5.384, 13.805], [3.801, 3.602, 13.807], [-3.524, 7.029, 14.246], [1.511, 5.248, 14.249], [0.738, 7.957, 14.591], [0.737, 2.616, 14.591], [-1.771, 8.274, 15.942], [-1.771, 2.933, 15.942], [-2.53, 5.638, 16.305], [2.504, 3.857, 16.306], [0.208, 0.112, 16.703], [0.207, 5.453, 16.704], [0.752, 7.934, 18.047], [0.752, 2.594, 18.048], [-1.546, 4.189, 18.446], [3.49, 2.409, 18.445], [-2.306, 6.894, 18.809], [2.73, 5.114, 18.809]]}}, {"contact_face": "(310)", "contact_strains_percent": [1.9, -4.9], "area_angstrom2": 53.8, "formula": "C180H24Si12Zr24", "electron_barrier_eV": 4.47, "hole_barrier_eV": 0.82, "interface_energy_J_per_m2": 1.45, "k_mesh": [6, 4, 1], "largest_force_eV_per_angstrom": 0.32, "relaxation_settled": true, "thickest_mixed_layer_angstrom": 0.0, "contact_atoms": 36, "contact_atoms_over_3.6_angstrom_from_the_semiconductors": 34, "structure_from_the_learned_potential": {"lattice_angstrom": [[-5.035, 0.0, 0.0], [-2.518, -10.682, 0.0], [1.423, 1.954, 35.962]], "species": ["Zr", "Zr", "Si", "Si", "Zr", "Zr", "Zr", "Zr", "Si", "Si", "Zr", "Zr", "H", "H", "H", "H", "H", "H", "H", "H", "H", "H", "H", "H", "C", "C", "C", "C", "C", "C", "C", "C", "C", "C", "C", "C", "C", "C", "C", "C", "C", "C", "C", "C", "C", "C", "C", "C", "C", "C", "C", "C", "C", "C", "C", "C", "C", "C", "C", "C", "C", "C", "C", "C", "C", "C", "C", "C", "C", "C", "C", "C", "C", "C", "C", "C", "C", "C", "C", "C", "C", "C", "C", "C", "C", "C", "C", "C", "C", "C", "C", "C", "C", "C", "C", "C", "C", "C", "C", "C", "C", "C", "C", "C", "C", "C", "C", "C", "C", "C", "C", "C", "C", "C", "C", "C", "C", "C", "C", "C", "C", "C", "C", "C", "C", "C", "C", "C", "C", "C", "C", "C", "C", "C", "C", "C", "C", "C", "C", "C", "C", "C", "C", "C", "C", "C", "C", "C", "C", "C", "C", "C", "C", "C", "C", "C", "C", "C", "C", "C", "C", "C", "C", "C", "C", "C", "C", "C", "C", "C", "C", "C", "C", "C", "C", "C", "C", "C", "C", "C", "C", "C", "C", "C", "C", "C", "C", "C", "C", "C", "C", "C", "C", "C", "C", "C", "C", "C", "C", "C", "C", "C", "C", "C", "H", "H", "H", "H", "H", "H", "H", "H", "H", "H", "H", "H", "Zr", "Zr", "Si", "Si", "Zr", "Zr", "Zr", "Zr", "Si", "Si", "Zr", "Zr", "Zr", "Zr", "Si", "Si", "Zr", "Zr", "Zr", "Zr", "Si", "Si", "Zr", "Zr"], "cartesian_positions_angstrom": [[-2.618, -9.693, -15.827], [-5.134, -2.606, -15.642], [-1.361, -5.162, -15.418], [-3.875, -5.162, -15.417], [-5.134, -7.674, -15.095], [-2.618, -0.58, -14.974], [-2.621, -3.317, -13.763], [-2.616, -6.844, -13.577], [-3.848, -9.379, -13.316], [-6.418, -9.377, -13.317], [-5.132, -1.142, -13.052], [-5.138, -4.837, -13.041], [-5.041, -7.442, -10.33], [-3.771, -2.354, -10.33], [-1.261, -2.366, -10.327], [-2.518, -3.878, -10.327], [-5.024, -3.864, -10.329], [-2.522, -0.313, -10.329], [-3.788, -9.469, -10.322], [-6.295, -9.471, -10.328], [-3.77, -5.924, -10.32], [-6.298, -5.921, -10.322], [-2.516, -7.448, -10.326], [-5.039, -0.294, -10.317], [-2.52, -0.909, -9.41], [-5.04, -8.026, -9.406], [-3.779, -1.759, -9.405], [-2.519, -4.47, -9.404], [-1.262, -1.763, -9.407], [-1.26, -5.319, -9.401], [-5.039, -0.912, -9.402], [-3.775, -5.323, -9.4], [-6.294, -8.885, -9.405], [-3.781, -8.881, -9.401], [-5.034, -4.472, -9.403], [-2.518, -8.036, -9.401], [-5.034, -7.12, -8.174], [-2.518, -3.558, -8.176], [-7.552, -10.679, -8.173], [-6.291, -6.233, -8.175], [-3.773, -6.238, -8.175], [-2.513, -7.12, -8.178], [-6.292, -9.796, -8.177], [-5.033, -3.555, -8.176], [-5.032, -10.679, -8.179], [-3.775, -2.671, -8.176], [-3.774, -9.792, -8.174], [-1.259, -2.674, -8.177], [-2.516, -0.887, -6.918], [-2.518, -4.45, -6.916], [-5.032, -4.451, -6.916], [-5.034, -8.012, -6.915], [-2.515, -8.009, -6.917], [-3.775, -5.344, -6.918], [-5.034, -0.893, -6.914], [-3.774, -8.902, -6.913], [-3.773, -1.78, -6.917], [-1.259, -1.783, -6.915], [-6.293, -8.905, -6.917], [-6.293, -5.339, -6.916], [-3.778, -2.669, -5.661], [-5.036, -3.561, -5.659], [-2.521, -3.563, -5.659], [-3.776, -6.232, -5.66], [-1.261, -2.674, -5.66], [-2.517, -7.122, -5.658], [-2.515, 0.003, -5.66], [-3.774, -9.789, -5.657], [-2.519, -10.685, -5.658], [-6.294, -6.227, -5.658], [-5.037, -7.122, -5.659], [-6.296, -9.792, -5.658], [-5.035, -4.452, -4.404], [-3.779, -1.78, -4.403], [-3.778, -5.342, -4.404], [-6.295, -8.902, -4.402], [-2.521, -0.891, -4.406], [-6.296, -5.337, -4.4], [-2.516, -8.012, -4.402], [-5.037, -0.893, -4.401], [-2.521, -4.452, -4.402], [-1.262, -1.78, -4.406], [-3.775, -8.899, -4.403], [-5.036, -8.014, -4.403], [0.0, 0.0, -3.147], [-1.259, -2.67, -3.147], [-2.518, -7.121, -3.147], [-3.777, -9.792, -3.147], [-2.518, 0.0, -3.147], [-3.777, -2.67, -3.147], [-5.036, -7.121, -3.147], [-6.294, -9.792, -3.147], [-5.036, -3.561, -3.147], [-6.294, -6.231, -3.147], [-2.518, -3.561, -3.147], [-3.777, -6.231, -3.147], [-6.294, -8.902, -1.888], [-5.036, -0.89, -1.888], [-1.259, -5.341, -1.888], [-2.518, -8.011, -1.888], [-3.777, -8.902, -1.888], [-2.518, -0.89, -1.888], [-3.777, -5.341, -1.888], [-5.036, -8.011, -1.888], [-3.777, -1.78, -1.888], [-5.036, -4.451, -1.888], [-1.259, -1.78, -1.888], [-2.518, -4.451, -1.888], [-5.036, -7.121, -0.629], [-6.294, -9.792, -0.629], [-5.036, -3.561, -0.629], [-6.294, -6.231, -0.629], [-2.518, -7.121, -0.629], [-3.777, -9.792, -0.629], [-2.518, -3.561, -0.629], [-3.777, -6.231, -0.629], [-2.518, 0.0, -0.629], [-3.777, -2.67, -0.629], [0.0, 0.0, -0.629], [-1.259, -2.67, -0.629], [-3.777, -5.341, 0.629], [-5.036, -8.011, 0.629], [-3.777, -1.78, 0.629], [-5.036, -4.451, 0.629], [-6.294, -5.341, 0.629], [-2.518, -8.011, 0.629], [-1.259, -1.78, 0.629], [-2.518, -4.451, 0.629], [-3.777, -8.902, 0.629], [-2.518, -0.89, 0.629], [-6.294, -8.902, 0.629], [-5.036, -0.89, 0.629], [-2.518, -3.561, 1.888], [-3.777, -6.231, 1.888], [-2.518, 0.0, 1.888], [-3.777, -2.67, 1.888], [-5.036, -3.561, 1.888], [-6.294, -6.231, 1.888], [0.0, 0.0, 1.888], [-1.259, -2.67, 1.888], [-2.518, -7.121, 1.888], [-3.777, -9.792, 1.888], [-5.036, -7.121, 1.888], [-6.294, -9.792, 1.888], [-1.259, -1.78, 3.147], [-2.518, -4.451, 3.147], [-3.777, -8.902, 3.147], [-2.518, -0.89, 3.147], [-3.777, -1.78, 3.147], [-5.036, -4.451, 3.147], [-6.294, -8.902, 3.147], [-5.036, -0.89, 3.147], [-1.259, -5.341, 3.147], [-2.518, -8.011, 3.147], [-3.777, -5.341, 3.147], [-5.036, -8.011, 3.147], [-2.516, -7.122, 4.406], [-2.513, -3.56, 4.406], [-2.518, -10.681, 4.404], [-5.036, -10.683, 4.406], [-5.03, -3.56, 4.406], [-3.775, -6.232, 4.405], [-3.772, -2.67, 4.408], [-3.777, -9.791, 4.406], [-6.294, -9.791, 4.405], [-5.033, -7.122, 4.403], [-1.253, -2.671, 4.405], [-6.292, -6.233, 4.404], [-6.291, -8.904, 5.665], [-2.513, -8.009, 5.664], [-3.773, -5.342, 5.663], [-2.514, -4.45, 5.665], [-3.774, -1.78, 5.666], [-5.032, -8.009, 5.66], [-2.513, -0.889, 5.665], [-5.032, -0.887, 5.662], [-3.772, -8.902, 5.664], [-1.254, -1.782, 5.664], [-5.031, -4.45, 5.664], [-6.29, -5.343, 5.664], [-2.51, -7.117, 6.92], [-5.029, -7.116, 6.918], [-6.288, -9.796, 6.922], [-3.77, -6.236, 6.919], [-3.77, -9.793, 6.922], [-5.028, -10.676, 6.922], [-6.287, -6.233, 6.922], [-2.508, -3.555, 6.923], [-1.249, -2.675, 6.921], [-3.769, -2.676, 6.924], [-2.512, -10.678, 6.921], [-5.027, -3.558, 6.922], [-5.026, -8.027, 8.143], [-2.505, -8.027, 8.148], [-3.765, -8.877, 8.147], [-6.282, -8.88, 8.146], [-3.767, -5.319, 8.145], [-2.506, -0.909, 8.146], [-5.027, -0.909, 8.146], [-2.506, -4.471, 8.149], [-1.249, -5.324, 8.153], [-3.766, -1.756, 8.149], [-5.026, -4.473, 8.149], [-1.249, -1.762, 8.149], [-3.771, -5.938, 9.06], [-2.506, -7.445, 9.073], [-5.032, -0.31, 9.068], [-6.283, -9.459, 9.074], [-2.505, -0.308, 9.066], [-3.758, -9.467, 9.07], [-5.031, -7.435, 9.061], [-6.29, -5.915, 9.074], [-2.503, -3.872, 9.07], [-5.028, -3.874, 9.07], [-3.77, -2.364, 9.075], [-1.242, -2.356, 9.07], [-3.71, -1.396, 11.816], [-3.72, -5.102, 11.832], [-4.948, -7.541, 12.089], [-2.481, -7.543, 12.092], [-3.712, -10.078, 12.354], [-1.193, -2.921, 12.546], [-6.23, -5.658, 13.752], [-6.229, -9.243, 13.873], [-2.45, -1.073, 14.194], [-4.97, -1.072, 14.194], [-3.711, -3.629, 14.418], [-3.714, -7.224, 14.604], [-3.712, -9.902, 15.918], [-1.192, -2.825, 16.023], [-2.448, -5.349, 16.295], [-4.972, -5.349, 16.296], [-6.23, -7.879, 16.588], [-3.711, -0.79, 16.713], [-3.712, -3.494, 18.028], [-3.711, -7.084, 18.15], [-4.966, -9.615, 18.442], [-2.454, -9.616, 18.443], [-1.195, -1.456, 18.714], [-6.23, -5.061, 18.823]]}, "structure_relaxed_in_r2scan": {"lattice_angstrom": [[-5.035, 0.0, 0.0], [-2.518, -10.682, 0.0], [1.424, 1.975, 35.866]], "species": ["Zr", "Zr", "Si", "Si", "Zr", "Zr", "Zr", "Zr", "Si", "Si", "Zr", "Zr", "H", "H", "H", "H", "H", "H", "H", "H", "H", "H", "H", "H", "C", "C", "C", "C", "C", "C", "C", "C", "C", "C", "C", "C", "C", "C", "C", "C", "C", "C", "C", "C", "C", "C", "C", "C", "C", "C", "C", "C", "C", "C", "C", "C", "C", "C", "C", "C", "C", "C", "C", "C", "C", "C", "C", "C", "C", "C", "C", "C", "C", "C", "C", "C", "C", "C", "C", "C", "C", "C", "C", "C", "C", "C", "C", "C", "C", "C", "C", "C", "C", "C", "C", "C", "C", "C", "C", "C", "C", "C", "C", "C", "C", "C", "C", "C", "C", "C", "C", "C", "C", "C", "C", "C", "C", "C", "C", "C", "C", "C", "C", "C", "C", "C", "C", "C", "C", "C", "C", "C", "C", "C", "C", "C", "C", "C", "C", "C", "C", "C", "C", "C", "C", "C", "C", "C", "C", "C", "C", "C", "C", "C", "C", "C", "C", "C", "C", "C", "C", "C", "C", "C", "C", "C", "C", "C", "C", "C", "C", "C", "C", "C", "C", "C", "C", "C", "C", "C", "C", "C", "C", "C", "C", "C", "C", "C", "C", "C", "C", "C", "C", "C", "C", "C", "C", "C", "C", "C", "C", "C", "C", "C", "H", "H", "H", "H", "H", "H", "H", "H", "H", "H", "H", "H", "Zr", "Zr", "Si", "Si", "Zr", "Zr", "Zr", "Zr", "Si", "Si", "Zr", "Zr", "Zr", "Zr", "Si", "Si", "Zr", "Zr", "Zr", "Zr", "Si", "Si", "Zr", "Zr"], "cartesian_positions_angstrom": [[-2.619, -9.711, -15.793], [-5.134, -2.637, -15.575], [-1.352, -5.178, -15.374], [-3.882, -5.176, -15.375], [-5.134, -7.678, -15.051], [-2.615, -0.591, -14.91], [-2.618, -3.386, -13.704], [-2.622, -6.836, -13.544], [-3.864, -9.382, -13.302], [-6.405, -9.383, -13.306], [-5.135, -1.166, -12.992], [-5.131, -4.892, -12.948], [-5.034, -7.449, -10.351], [-3.764, -2.349, -10.347], [-1.275, -2.354, -10.349], [-2.521, -3.885, -10.351], [-5.036, -3.87, -10.347], [-2.517, -0.31, -10.338], [-3.779, -9.462, -10.34], [-6.29, -9.464, -10.339], [-3.762, -5.919, -10.35], [-6.312, -5.921, -10.349], [-2.52, -7.445, -10.352], [-5.033, -0.301, -10.34], [-2.517, -0.902, -9.42], [-5.036, -8.026, -9.422], [-3.774, -1.759, -9.421], [-2.52, -4.468, -9.423], [-1.263, -1.762, -9.424], [-1.263, -5.322, -9.425], [-5.037, -0.911, -9.421], [-3.776, -5.324, -9.425], [-6.293, -8.881, -9.417], [-3.777, -8.88, -9.418], [-5.036, -4.475, -9.423], [-2.517, -8.028, -9.423], [-5.038, -7.116, -8.192], [-2.52, -3.557, -8.194], [-7.555, -10.676, -8.189], [-6.295, -6.233, -8.193], [-3.78, -6.234, -8.192], [-2.519, -7.114, -8.195], [-6.296, -9.792, -8.187], [-5.038, -3.555, -8.195], [-5.038, -10.676, -8.186], [-3.778, -2.672, -8.191], [-3.779, -9.792, -8.19], [-1.262, -2.673, -8.191], [-2.52, -0.889, -6.927], [-2.519, -4.448, -6.929], [-5.036, -4.448, -6.929], [-5.036, -8.011, -6.928], [-2.519, -8.006, -6.928], [-3.778, -5.34, -6.929], [-5.036, -0.891, -6.927], [-3.776, -8.902, -6.926], [-3.777, -1.783, -6.925], [-1.261, -1.78, -6.928], [-6.297, -8.901, -6.923], [-6.295, -5.339, -6.929], [-3.774, -2.672, -5.665], [-5.033, -3.561, -5.665], [-2.516, -3.562, -5.668], [-3.774, -6.23, -5.669], [-1.257, -2.672, -5.669], [-2.516, -7.12, -5.666], [-2.514, -0.003, -5.665], [-3.777, -9.79, -5.666], [-2.517, -10.679, -5.668], [-6.292, -6.229, -5.667], [-5.033, -7.12, -5.67], [-6.29, -9.794, -5.666], [-5.031, -4.453, -4.406], [-3.777, -1.781, -4.406], [-3.772, -5.342, -4.408], [-6.291, -8.902, -4.408], [-2.516, -0.893, -4.406], [-6.293, -5.34, -4.407], [-2.514, -8.012, -4.406], [-5.032, -0.887, -4.408], [-2.516, -4.45, -4.407], [-1.254, -1.781, -4.408], [-3.774, -8.9, -4.406], [-5.033, -8.01, -4.408], [0.0, 0.0, -3.147], [-1.259, -2.67, -3.147], [-2.518, -7.121, -3.147], [-3.777, -9.792, -3.147], [-2.518, 0.0, -3.147], [-3.777, -2.67, -3.147], [-5.036, -7.121, -3.147], [-6.294, -9.792, -3.147], [-5.036, -3.561, -3.147], [-6.294, -6.231, -3.147], [-2.518, -3.561, -3.147], [-3.777, -6.231, -3.147], [-6.294, -8.902, -1.888], [-5.036, -0.89, -1.888], [-1.259, -5.341, -1.888], [-2.518, -8.011, -1.888], [-3.777, -8.902, -1.888], [-2.518, -0.89, -1.888], [-3.777, -5.341, -1.888], [-5.036, -8.011, -1.888], [-3.777, -1.78, -1.888], [-5.036, -4.451, -1.888], [-1.259, -1.78, -1.888], [-2.518, -4.451, -1.888], [-5.036, -7.121, -0.629], [-6.294, -9.792, -0.629], [-5.036, -3.561, -0.629], [-6.294, -6.231, -0.629], [-2.518, -7.121, -0.629], [-3.777, -9.792, -0.629], [-2.518, -3.561, -0.629], [-3.777, -6.231, -0.629], [-2.518, 0.0, -0.629], [-3.777, -2.67, -0.629], [0.0, 0.0, -0.629], [-1.259, -2.67, -0.629], [-3.777, -5.341, 0.629], [-5.036, -8.011, 0.629], [-3.777, -1.78, 0.629], [-5.036, -4.451, 0.629], [-6.294, -5.341, 0.629], [-2.518, -8.011, 0.629], [-1.259, -1.78, 0.629], [-2.518, -4.451, 0.629], [-3.777, -8.902, 0.629], [-2.518, -0.89, 0.629], [-6.294, -8.902, 0.629], [-5.036, -0.89, 0.629], [-2.518, -3.561, 1.888], [-3.777, -6.231, 1.888], [-2.518, 0.0, 1.888], [-3.777, -2.67, 1.888], [-5.036, -3.561, 1.888], [-6.294, -6.231, 1.888], [0.0, 0.0, 1.888], [-1.259, -2.67, 1.888], [-2.518, -7.121, 1.888], [-3.777, -9.792, 1.888], [-5.036, -7.121, 1.888], [-6.294, -9.792, 1.888], [-1.259, -1.78, 3.147], [-2.518, -4.451, 3.147], [-3.777, -8.902, 3.147], [-2.518, -0.89, 3.147], [-3.777, -1.78, 3.147], [-5.036, -4.451, 3.147], [-6.294, -8.902, 3.147], [-5.036, -0.89, 3.147], [-1.259, -5.341, 3.147], [-2.518, -8.011, 3.147], [-3.777, -5.341, 3.147], [-5.036, -8.011, 3.147], [-2.519, -7.123, 4.41], [-2.519, -3.563, 4.406], [-2.518, -10.682, 4.407], [-5.037, -10.685, 4.41], [-5.035, -3.557, 4.401], [-3.776, -6.229, 4.408], [-3.775, -2.672, 4.405], [-3.779, -9.794, 4.407], [-6.294, -9.791, 4.409], [-5.036, -7.12, 4.408], [-1.261, -2.673, 4.404], [-6.296, -6.23, 4.407], [-6.296, -8.902, 5.668], [-2.52, -8.012, 5.67], [-3.779, -5.335, 5.666], [-2.517, -4.45, 5.665], [-3.78, -1.783, 5.665], [-5.038, -8.01, 5.668], [-2.519, -0.898, 5.667], [-5.038, -0.894, 5.665], [-3.78, -8.902, 5.665], [-1.259, -1.784, 5.661], [-5.038, -4.448, 5.657], [-6.295, -5.339, 5.664], [-2.518, -7.112, 6.927], [-5.038, -7.107, 6.922], [-6.298, -9.802, 6.928], [-3.776, -6.231, 6.928], [-3.778, -9.801, 6.927], [-5.038, -10.681, 6.926], [-6.298, -6.228, 6.927], [-2.517, -3.56, 6.93], [-1.258, -2.679, 6.923], [-3.776, -2.679, 6.929], [-2.52, -10.683, 6.927], [-5.034, -3.56, 6.924], [-5.035, -8.025, 8.146], [-2.517, -8.028, 8.151], [-3.777, -8.878, 8.148], [-6.293, -8.88, 8.148], [-3.778, -5.314, 8.158], [-2.516, -0.915, 8.154], [-5.035, -0.921, 8.152], [-2.516, -4.467, 8.164], [-1.259, -5.32, 8.159], [-3.774, -1.767, 8.161], [-5.039, -4.465, 8.161], [-1.26, -1.769, 8.152], [-3.777, -5.924, 9.076], [-2.513, -7.439, 9.069], [-5.047, -0.324, 9.074], [-6.294, -9.466, 9.071], [-2.503, -0.314, 9.074], [-3.774, -9.467, 9.073], [-5.035, -7.439, 9.066], [-6.294, -5.916, 9.074], [-2.505, -3.873, 9.087], [-5.051, -3.872, 9.084], [-3.775, -2.372, 9.084], [-1.259, -2.353, 9.079], [-3.713, -1.35, 11.752], [-3.709, -5.077, 11.79], [-4.957, -7.543, 12.102], [-2.462, -7.544, 12.098], [-3.703, -10.09, 12.344], [-1.19, -2.857, 12.502], [-6.228, -5.653, 13.71], [-6.228, -9.247, 13.852], [-2.456, -1.066, 14.177], [-4.962, -1.068, 14.178], [-3.709, -3.607, 14.376], [-3.707, -7.215, 14.591], [-3.711, -9.906, 15.905], [-1.191, -2.81, 15.99], [-2.447, -5.339, 16.254], [-4.971, -5.34, 16.253], [-6.227, -7.871, 16.557], [-3.709, -0.79, 16.68], [-3.71, -3.482, 17.99], [-3.71, -7.082, 18.112], [-4.966, -9.614, 18.416], [-2.454, -9.614, 18.415], [-1.192, -1.461, 18.68], [-6.225, -5.046, 18.764]]}}], "run_times": ["structure search with the learned potential PET-MAD, 3 runs (228 to 240 atoms): 1,691 to 2,351 s each on 16 vCPUs (AMD EPYC, Intel Xeon).", "r²SCAN relaxation in our DFT code, 3 runs (228 to 240 atoms): 183 to 457 s each on 16 vCPUs (Intel Xeon).", "r²SCAN single point in our DFT code, 3 runs (228 to 240 atoms): 615 to 1,139 s each on 16 vCPUs (AMD EPYC)."]}